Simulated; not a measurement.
{"formula": "Co7Ge3", "space_group": "C2/m", "property": "magnetocrystalline anisotropy and orbital moments", "method": {"name": "r²SCAN with spin–orbit coupling, in the projected form, by second variation, summed by tetrahedra, without the spins' canting", "program": "dft", "known_error": "On 20 ferromagnetic metals in our tests, given their measured structures and orders, it had the measured easy direction for 16 and the anisotropy constant within a factor of two for 10, but another order can reverse its sign. r²SCAN has no unique form for spins that can tilt. On 60 random magnets with small cells, in the DFT code but with smearing, older PAW data and coarser k-meshes, the spin–orbit part in its multicollinear form, which we trust less, differed from the projected form's by a median of 21%, and had the other sign for 6."}, "notes": ["These values belong to the calculated collinear order, which may well not be the real one, and another order would have others.", "The anisotropy field is 2K/M, the magnetic hardness is √(K/μ₀M²), and the bound on the energy product is for a coercivity as large as that field.", "The anisotropy is for 0 K, and includes the dipolar energy. We haven't tested the orbital moments against measurements.", "An element's sites are numbered as they come in the structure.", "The remaining notes are on the crystal's structure and ground state.", "r²SCAN puts the magnetic metals Cr, Fe and Co too low in energy beside many of their compounds, so one that has been made can seem unstable, most of all where that element is among its competing phases.", "r²SCAN can give a metal moments that are too large, or that the real one lacks, and can choose the wrong order."], "caution": "The crystal's structure or ground state is in some doubt; see the notes after the results.", "structure": {"cell": {"a": 12.252, "b": 3.97, "c": 4.954, "beta": 107.05}, "sites": [["Co", "2a", 0, 0, 0], ["Co", "4i", 0.1991, 0, 0.7832], ["Co", "4i", 0.4014, 0, 0.1047], ["Co", "4i", 0.3972, 0, 0.6022], ["Ge", "2c", 0, 0, 0.5], ["Ge", "4i", 0.1994, 0, 0.268]], "relaxed_in": "r²SCAN", "starting_structure": "a calculated one from the Alexandria database"}, "values": {"anisotropy_constant_MJ_per_m3": 0.12, "anisotropy_energy_meV_per_magnetic_atom": 0.012, "easy_axis": "[4 0 −1]", "hard_axis": "b", "direction_is_clear_of_the_k_point_error": true, "anisotropy_field_T": 0.3, "magnetic_hardness_parameter": 0.39, "bound_on_the_energy_product_kJ_per_m3": 170, "spin_magnetisation_T": 1.01, "orbital_moments_μB": {"spins along [4 0 −1]": {"Co1": 0.037, "Co2": 0.032, "Co4": 0.033, "Co3": 0.085}, "spins along [0.16 0 1]": {"Co1": 0.057, "Co2": 0.034, "Co4": 0.034, "Co3": 0.091}}}, "ground_state": {"method": "r²SCAN", "program": "dft", "energy_above_hull_meV_per_atom": 75, "magnetic_order": "ferromagnetic"}, "notes_on_the_results": {"notes": ["Spin–orbit coupling is added to the collinear state by second variation. In r²SCAN the spin moments within atomic spheres are Co1 1.51, Co2 1.23, Co4 1.38, Co3 1.95 μB.", "The easiest direction is [4 0 −1]. Spins along [0.16 0 1] cost 0.0125 meV per magnetic atom more, and along b, the hardest, 0.0244. The barrier between the first two is K = 0.121 MJ/m³, to within about 0.014 from the k-points and how they are summed.", "In meV per magnetic atom, the energy along [0.16 0 1] less that along [4 0 −1] is made of +0.0135 from spin–orbit coupling in second variation with smearing, −0.0029 from removing the smearing and +0.0019 from the dipolar fields between the atoms (without a sample's shape). Half the change in each element's spin–orbit energy is Co +0.0155, Ge −0.0013. That splits what two elements cause together equally between them, and would add up to the first part if second order were exact.", "Orbital moments are means over a site's atoms, projected on orthogonalised (Löwdin) atomic orbitals, in second variation, and positive where parallel to the atom's spin.", "The dipolar part is summed over the spin density of the run without spin–orbit coupling. It leaves out each atom's field on itself, taking an atom to be all the points that lie nearest to it. With touching spheres as the atoms, it would be +0.0018 meV per magnetic atom, in place of +0.0019.", "In its projected form, r²SCAN sees the spin density only along the direction that is being tested, so a tilt of the spins away from that direction has no exchange field. Symmetry lets the spins cant when they lie along some of these directions. The projected form leaves out the energy of that canting, which can exceed the whole anisotropy, and reverse its sign.", "The finest k-mesh has 3,072 points. The directions' energies are summed on it by tetrahedra, which have no smearing but converge more slowly with the k-mesh. The density, the spin and orbital moments and the elements' shares have a Gaussian smearing of 0.1 eV. The PAW data and the cutoff, of 561 eV, are the defaults of the DFT code.", "The remaining notes are on the crystal's structure and ground state.", "The crystal's relaxation moved far from the starting structure."]}, "run_times": {"this_property": ["r²SCAN single point (10 atoms, 384 k-points, spin-polarised): 32 s on 8 vCPUs (Intel Xeon).", "NumPy and SciPy, dipolar sum over the spin density: 3 s on 8 vCPUs (Intel Xeon).", "r²SCAN single point with force-theorem magnetic anisotropy, continued from the converged state, 2 runs (10 atoms, 384 k-points, spin-polarised): 58 s and 3.9 min (3,072-point k-mesh for the non-self-consistent bands) on 8 vCPUs (Intel Xeon).", "Together these used 44 vCPU-minutes."]}}